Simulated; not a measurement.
{"material": "amorphous SiO₂/largely crystalline HfO₂ with an oxide layer of 75% Ti and 25% Eu", "family": "dipole layers between amorphous silica and largely crystalline hafnia", "design": {"dopant": "Eu", "codopant": "Ti", "share": 75}, "added_cations_1e14_per_cm2": {"Eu": 1.81, "Ti": 5.44}, "method": "Learned potentials made this structure. NEP89 quenched the two films, and PET-MAD relaxed them, and then, with every mass set to 25 u, melted the middle of the stack at 5000 K, held it at 3200 K for 4.5 ps, cooled it to 1400 K in 9 ps and then to 100 K, and relaxed it. r²SCAN in VASP at 420 eV (PAW, Γ point, dipole correction) then relaxed it for up to 12 steps, towards 0.12 eV/Å. Atoms tagged 0 stayed where the potentials put them, and those tagged 2 moved as one body. A threshold shift is the vacuum step of a blank, which is the same stack with a layer of HfO₂, less this stack's. The learned potential is poor for open 4f shells, so it melted Y in place of Eu, and only the DFT relaxation tells the two apart. There Eu is trivalent, with its 4f electrons held in the core, so their levels are left out of the gap. Our DFT code has no PAW file of Eu, Gd or Yb with 4f in the core, so VASP calculated these cells. The undoped ones are our DFT code's.", "check_against_measurements": "This method missed its check: for six elements, differences between mean shifts were 0.32 V off, where 0.25 was allowed and predicting no change gives 0.44. That supports a large change's direction, and not its size. The other quantities are unchecked. No measured shift was compared for Eu. Measured with Ti alone, in other stacks: about +0.25 V for 1 nm of its oxide (Maeng et al., Applied Physics Letters 96, 082905, 2010).", "limits": "There is no silicon channel, gate metal or fixed charge, and the layer was put at the interface by hand. The potentials have no explicit long-range electrostatics. PET-MAD's energies favour large dipoles more than r²SCAN's do, so it probably exaggerates differences between layers. The slab's free faces can set its gap. The melt's height is fixed by an assumed volume for each oxide, which the added thickness mostly repeats.", "note": "This is one small glass. Its step scatters from glass to glass by 0.6 to 1.2 V, depending on the layer, so only the mean of many is a prediction. A state's shares are of its weight inside VASP's PAW spheres, and another division would give other shares.", "zero_of_the_shifts": "The blank only adds HfO₂ to HfO₂, which should shift nothing, yet its vacuum step lies 0.26 ± 0.05 V from that of the stack with no layer, for an unknown cause. So the zero of these shifts is unsure by about that much, and those from the blank were mostly more negative than the measured ones. This layer's mean shift is negative from the blank and positive from the stack with no layer, so the calculation doesn't show which way it moves a threshold.", "threshold_shift_of_all_cells_V": {"mean": -0.197, "standard_error": 0.057, "cells": 125, "mean_from_the_stack_with_no_layer": 0.061}, "r2SCAN": {"vacuum_step_hafnia_less_silica_eV": -2.071, "slab_gap_eV": 3.151, "highest_filled_state_shares": {"O": 0.93, "Si": 0.01, "Hf": 0.01, "Ti": 0.02, "Eu": 0.04}, "lowest_empty_state_shares": {"O": 0.08, "Si": 0.0, "Hf": 0.05, "Ti": 0.86, "Eu": 0.0}, "threshold_shift_V": 0.841, "largest_force_left_eV_per_angstrom": 0.103, "dopants": {"Eu": {"effective_coordination_number": 4.77, "oxygen_bond_angstrom": 2.267, "share_of_its_oxygens_on_Si": 0.3, "share_of_its_oxygens_on_Hf": 0.4}, "Ti": {"effective_coordination_number": 4.45, "oxygen_bond_angstrom": 1.891, "share_of_its_oxygens_on_Si": 0.08, "share_of_its_oxygens_on_Hf": 0.71}}, "Si_O_Si_bridges": 46, "oxygens_on_one_Si": 4, "O_O_bonds": 0}, "structure_from_the_learned_potentials": {"cell_angstrom": [10.5, 10.5, 29.0], "elements": "O Si O O Si Si O O O O O Si O Si O Si O O Si O O O O Si Si O Si O Si O Si O O O Si Si O O Si O O O Si O Si O Si Si Si O O O Si Si O O O Si O O O O O O O Si O O O O O O O O O Hf Hf O O O O O O O O Hf O O O O O O O Hf O O O O O O Hf Hf O O O O Hf O Hf Hf O O O Hf Hf O O O O Hf O O O Hf O Hf O O O Hf Hf Hf O Hf O Hf O Hf Hf Hf Hf O O Hf Ti O Ti O O O O Ti O Ti O O O Eu O O Ti O O O O Eu Ti", "tags": "10000011001001100010110110111100101010111001000100110000111000100000101021221112222212211222121221111221111112211112122111212222222222111122111111111111111111111111111", "positions_angstrom": [[8.388, 9.334, 9.63], [5.124, 1.172, 6.218], [5.323, 3.706, 8.556], [8.865, 1.651, 5.921], [7.66, 2.62, 6.44], [10.136, 1.412, 6.891], [7.743, 0.974, 12.277], [3.657, 0.717, 10.317], [8.237, 4.099, 6.188], [4.528, 6.225, 8.562], [9.503, 5.474, 12.48], [8.641, 9.618, 8.048], [7.549, 8.554, 5.197], [3.578, 1.373, 11.81], [1.315, 4.924, 11.515], [0.167, 6.698, 8.582], [8.772, 8.165, 7.346], [3.753, 8.69, 9.023], [2.902, 10.046, 9.444], [9.89, 0.076, 7.77], [9.694, 4.306, 10.078], [5.054, 1.299, 12.456], [0.75, 8.021, 7.786], [9.098, 4.237, 13.482], [1.237, 9.991, 11.998], [2.434, 0.303, 8.082], [7.17, 8.746, 10.6], [7.65, 8.202, 12.021], [2.203, 3.752, 10.857], [3.281, 4.41, 9.905], [5.025, 7.752, 8.607], [9.002, 6.321, 5.378], [6.269, 1.997, 10.3], [10.246, 2.674, 7.92], [9.231, 1.482, 11.871], [6.013, 2.256, 8.753], [10.376, 0.382, 12.129], [3.163, 4.462, 7.159], [10.21, 2.872, 9.533], [1.243, 2.706, 10.06], [6.125, 9.972, 10.873], [3.552, 1.296, 5.838], [1.809, 5.321, 6.857], [2.475, 0.492, 12.628], [9.44, 5.14, 6.406], [1.423, 5.681, 8.41], [2.34, 0.419, 6.472], [10.328, 5.425, 11.084], [8.935, 7.883, 5.738], [7.305, 10.165, 7.324], [1.658, 9.646, 10.453], [9.467, 2.841, 12.731], [4.047, 4.688, 8.551], [1.264, 8.144, 6.237], [5.156, 1.198, 7.856], [0.493, 4.634, 6.136], [6.249, 7.77, 9.671], [6.317, 0.923, 11.507], [9.279, 1.78, 10.274], [9.471, 5.82, 7.884], [0.996, 1.225, 6.067], [10.416, 8.448, 5.333], [7.538, 4.497, 13.861], [2.024, 6.709, 5.99], [6.22, 2.295, 5.728], [6.49, 9.203, 6.276], [7.465, 2.416, 8.044], [5.609, 8.139, 7.131], [10.36, 6.801, 10.184], [2.268, 9.375, 5.95], [3.047, 2.889, 11.924], [5.518, 10.246, 5.541], [4.461, 4.997, 23.753], [2.89, 5.945, 16.503], [6.945, 10.246, 21.986], [8.42, 3.246, 23.373], [9.742, 6.531, 19.566], [5.607, 5.69, 17.104], [10.228, 8.421, 20.109], [1.695, 3.243, 21.987], [4.463, 8.495, 23.75], [6.942, 3.247, 21.99], [9.667, 3.255, 21.785], [4.463, 1.496, 23.75], [3.646, 8.737, 15.953], [5.83, 4.997, 22.28], [4.42, 10.248, 21.793], [6.25, 1.286, 16.406], [5.592, 1.477, 20.134], [1.695, 6.743, 21.989], [2.021, 1.491, 23.8], [9.715, 1.498, 23.739], [7.83, 6.893, 18.669], [0.582, 4.993, 22.272], [7.888, 5.14, 16.41], [7.275, 8.497, 23.801], [2.02, 4.991, 23.802], [0.411, 1.539, 19.982], [2.763, 8.852, 19.933], [5.508, 10.272, 18.19], [1.628, 1.477, 18.182], [0.585, 8.492, 22.27], [4.416, 6.748, 21.795], [5.69, 4.883, 20.072], [5.354, 8.415, 20.198], [7.702, 9.688, 19.238], [7.048, 1.227, 18.42], [3.164, 4.984, 19.53], [6.462, 8.358, 18.457], [0.585, 1.492, 22.269], [7.276, 1.495, 23.8], [5.606, 6.591, 14.704], [10.296, 5.687, 17.579], [9.563, 10.329, 19.651], [4.325, 3.252, 19.618], [2.021, 8.494, 23.801], [3.013, 10.495, 17.906], [6.944, 6.746, 21.991], [1.698, 10.244, 21.984], [1.84, 4.998, 18.0], [8.456, 4.894, 19.914], [8.959, 9.649, 15.145], [9.714, 4.998, 23.746], [9.603, 3.211, 19.664], [9.715, 8.495, 23.741], [8.421, 6.744, 23.374], [4.415, 3.251, 21.795], [9.668, 6.747, 21.785], [7.273, 4.996, 23.803], [3.166, 3.242, 23.379], [8.421, 10.244, 23.371], [5.832, 1.495, 22.279], [9.671, 10.247, 21.785], [3.167, 10.242, 23.376], [0.908, 8.812, 16.181], [6.978, 4.887, 18.476], [3.017, 1.644, 19.801], [3.594, 7.044, 19.916], [3.167, 6.742, 23.379], [5.833, 8.496, 22.278], [4.128, 10.406, 19.7], [8.343, 1.636, 19.973], [0.466, 4.924, 20.101], [2.14, 8.673, 17.724], [5.299, 10.103, 15.934], [9.914, 4.195, 14.916], [4.427, 6.901, 16.288], [1.273, 8.915, 13.152], [5.796, 9.863, 14.299], [3.156, 3.049, 17.636], [1.701, 6.924, 18.766], [9.49, 4.297, 16.679], [6.349, 8.52, 16.443], [10.056, 10.231, 16.409], [8.913, 0.602, 17.631], [0.903, 0.974, 16.08], [3.891, 1.008, 15.583], [7.401, 8.489, 14.157], [8.355, 3.283, 17.944], [0.599, 10.065, 18.307], [6.385, 5.034, 15.206], [0.487, 3.288, 17.9], [4.299, 7.613, 18.112], [5.752, 3.061, 18.134], [5.127, 3.703, 15.251], [2.219, 10.046, 14.784], [4.711, 2.422, 16.403]]}, "structure_after_r2SCAN": {"cell_angstrom": [10.5, 10.5, 29.0], "elements": "O Si O O Si Si O O O O O Si O Si O Si O O Si O O O O Si Si O Si O Si O Si O O O Si Si O O Si O O O Si O Si O Si Si Si O O O Si Si O O O Si O O O O O O O Si O O O O O O O O O Hf Hf O O O O O O O O Hf O O O O O O O Hf O O O O O O Hf Hf O O O O Hf O Hf Hf O O O Hf Hf O O O O Hf O O O Hf O Hf O O O Hf Hf Hf O Hf O Hf O Hf Hf Hf Hf O O Hf Ti O Ti O O O O Ti O Ti O O O Eu O O Ti O O O O Eu Ti", "tags": "10000011001001100010110110111100101010111001000100110000111000100000101021221112222212211222121221111221111112211112122111212222222222111122111111111111111111111111111", "positions_angstrom": [[8.408, 9.336, 9.626], [5.124, 1.172, 6.218], [5.323, 3.706, 8.556], [8.865, 1.651, 5.921], [7.66, 2.62, 6.44], [10.136, 1.412, 6.891], [7.747, 0.985, 12.256], [3.661, 0.65, 10.322], [8.237, 4.099, 6.188], [4.528, 6.225, 8.562], [9.559, 5.383, 12.5], [8.641, 9.618, 8.048], [7.549, 8.554, 5.197], [3.55, 1.26, 11.827], [1.348, 4.867, 11.509], [0.167, 6.698, 8.582], [8.772, 8.165, 7.346], [3.753, 8.69, 9.023], [2.894, 10.025, 9.415], [9.89, 0.076, 7.77], [9.717, 4.257, 10.085], [5.031, 1.162, 12.476], [0.75, 8.021, 7.786], [9.239, 4.041, 13.396], [1.199, 9.851, 11.894], [2.434, 0.303, 8.082], [7.212, 8.679, 10.556], [7.757, 7.983, 11.874], [2.229, 3.679, 10.86], [3.297, 4.356, 9.908], [5.025, 7.752, 8.607], [9.002, 6.321, 5.378], [6.229, 1.924, 10.297], [10.246, 2.674, 7.92], [9.252, 1.354, 11.79], [6.013, 2.256, 8.753], [10.32, 0.187, 12.081], [3.163, 4.462, 7.159], [10.227, 2.824, 9.53], [1.257, 2.65, 10.058], [6.178, 9.88, 10.932], [3.552, 1.296, 5.838], [1.809, 5.321, 6.857], [2.432, 0.332, 12.584], [9.44, 5.14, 6.406], [1.423, 5.681, 8.41], [2.34, 0.419, 6.472], [10.364, 5.382, 11.076], [8.935, 7.883, 5.738], [7.305, 10.165, 7.324], [1.612, 9.608, 10.343], [9.651, 2.706, 12.592], [4.047, 4.688, 8.551], [1.264, 8.144, 6.237], [5.156, 1.198, 7.856], [0.493, 4.634, 6.136], [6.267, 7.746, 9.631], [6.312, 0.858, 11.514], [9.304, 1.682, 10.205], [9.471, 5.82, 7.884], [0.996, 1.225, 6.067], [10.416, 8.448, 5.333], [7.666, 4.185, 13.755], [2.024, 6.709, 5.99], [6.22, 2.295, 5.728], [6.49, 9.203, 6.276], [7.465, 2.416, 8.044], [5.609, 8.139, 7.131], [10.373, 6.767, 10.194], [2.268, 9.375, 5.95], [3.038, 2.787, 11.938], [5.518, 10.246, 5.541], [4.595, 4.381, 23.558], [2.959, 5.321, 16.372], [7.079, 9.63, 21.791], [8.554, 2.63, 23.178], [9.82, 5.928, 19.418], [5.734, 5.146, 16.968], [10.351, 7.808, 19.918], [1.829, 2.627, 21.792], [4.597, 7.879, 23.555], [7.076, 2.631, 21.795], [9.802, 2.639, 21.59], [4.597, 0.88, 23.555], [3.782, 8.127, 15.793], [5.964, 4.381, 22.085], [4.554, 9.632, 21.598], [6.404, 0.7, 16.272], [5.728, 0.869, 19.956], [1.829, 6.127, 21.794], [2.155, 0.875, 23.605], [9.849, 0.882, 23.544], [7.942, 6.29, 18.539], [0.716, 4.377, 22.077], [7.99, 4.557, 16.318], [7.409, 7.881, 23.606], [2.154, 4.375, 23.607], [0.539, 0.943, 19.799], [2.909, 8.254, 19.771], [5.64, 9.661, 18.039], [1.771, 0.885, 18.022], [0.719, 7.876, 22.075], [4.551, 6.132, 21.6], [5.805, 4.281, 19.906], [5.497, 7.79, 20.021], [7.846, 9.063, 19.035], [7.18, 0.611, 18.273], [3.294, 4.378, 19.372], [6.581, 7.752, 18.276], [0.719, 0.876, 22.074], [7.41, 0.879, 23.605], [5.599, 6.02, 14.569], [10.394, 5.134, 17.477], [9.687, 9.718, 19.474], [4.451, 2.652, 19.45], [2.155, 7.878, 23.606], [3.143, 9.892, 17.742], [7.078, 6.13, 21.796], [1.832, 9.628, 21.789], [1.943, 4.407, 17.889], [8.568, 4.273, 19.763], [9.122, 9.104, 14.986], [9.848, 4.382, 23.551], [9.72, 2.597, 19.489], [9.849, 7.879, 23.546], [8.555, 6.128, 23.179], [4.549, 2.635, 21.6], [9.802, 6.131, 21.59], [7.407, 4.38, 23.608], [3.3, 2.626, 23.184], [8.556, 9.628, 23.176], [5.966, 0.879, 22.084], [9.805, 9.631, 21.59], [3.302, 9.626, 23.181], [1.047, 8.221, 16.039], [7.108, 4.282, 18.324], [3.162, 1.038, 19.636], [3.729, 6.438, 19.737], [3.301, 6.126, 23.184], [5.967, 7.88, 22.083], [4.259, 9.805, 19.526], [8.476, 1.016, 19.814], [0.585, 4.324, 19.921], [2.26, 8.084, 17.596], [5.458, 9.531, 15.775], [10.086, 3.914, 14.799], [4.466, 6.317, 16.124], [1.292, 8.636, 12.904], [5.935, 9.303, 14.126], [3.287, 2.447, 17.499], [1.858, 6.328, 18.616], [9.625, 3.751, 16.549], [6.528, 7.969, 16.28], [10.205, 9.65, 16.27], [9.054, 0.014, 17.491], [1.052, 0.417, 15.973], [4.045, 0.442, 15.445], [7.578, 7.866, 14.009], [8.476, 2.684, 17.799], [0.742, 9.474, 18.162], [6.456, 4.512, 15.116], [0.615, 2.705, 17.742], [4.404, 7.04, 17.946], [5.884, 2.474, 17.982], [5.265, 3.128, 15.095], [2.361, 9.503, 14.62], [4.854, 1.851, 16.271]]}, "run_times": ["melt and quench of 2 cells with the learned potential PET-MAD, 64 runs (167 atoms): 2,162 to 5,588 s each on 4 vCPUs (AMD EPYC, Intel Xeon).", "r²SCAN relaxation in VASP, 128 runs (167 atoms): 905 to 18,581 s each on 16 vCPUs (AMD EPYC, Intel Xeon).", "HSE06 single point in VASP, 4 runs (167 atoms): 1,545 to 2,309 s each on 16 vCPUs (AMD EPYC)."]}